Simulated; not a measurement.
{"formula": "Na3PdCr2Se6", "space_group": "C2/m", "property": "refractive index and optical absorption", "method": {"name": "r²SCAN by independent particles, moved to HSE06's gap, without excitons, local fields, phonons or spin–orbit coupling", "program": "dft", "known_error": "We have no test on magnets, and in our tests on 54 other crystals with direct gaps over 1.2 eV, it missed the refractive index measured below the gap by 3% on average."}, "notes": ["HSE06 can open a false gap in a magnetic chalcogenide, pnictide or intermetallic compound of V, Cr, Fe, Co or Ni that is really a metal, or make a real gap far too wide: in one of our tests three times the measured one.", "The onsets share the error of HSE06's gap. In our tests on 44 magnetic insulators of 3d metals, HSE06 missed the measured gap, mostly an edge of absorption, by 0.7 eV on average, and was usually too wide.", "Coordinates of k are in the reciprocal axes of the conventional cell.", "The remaining notes are on the crystal's structure and ground state.", "r²SCAN can choose the wrong magnetic order, or give one to a crystal that really has none."], "caution": "Some of these results are doubtful; see the notes after them.", "values": {"refractive_index_at_long_wavelengths": 3.23, "electronic_permittivity": 10.4, "refractive_index_at_589_nm": 3.43, "refractive_index_at_589_nm_by_polarisation": {"at 48° from c": 2.83, "at 46° from b": 3.5, "at 35° from a": 3.89}, "birefringence_at_long_wavelengths": 0.641, "birefringence_at_589_nm": 1.065, "abbe_number": null, "onset_of_direct_absorption_at_1_per_μm_eV": 0.85, "onset_above_band_gap_eV": 0.15, "onset_of_direct_absorption_at_10_per_μm_eV": 1.03, "direct_absorption_at_589_nm_per_μm": 23, "efficiency_of_an_ideal_solar_cell_0.5_μm_thick_by_direct_absorption_percent": 18.2}, "structure": {"cell": {"a": 6.524, "b": 11.415, "c": 7.08, "beta": 107.61}, "sites": [["Na", "2a", 0, 0, 0], ["Na", "4g", 0, 0.3371, 0], ["Pd", "2d", 0, 0.5, 0.5], ["Cr", "4h", 0, 0.1676, 0.5], ["Se", "4i", 0.2331, 0, 0.6973], ["Se", "8j", 0.2391, 0.3299, 0.7046]], "relaxed_in": "r²SCAN", "starting_structure": "a calculated one from the Alexandria database"}, "ground_state": {"method": "r²SCAN", "program": "dft", "energy_above_hull_meV_per_atom": 44, "magnetic_order": "ferrimagnetic"}, "notes_on_the_results": {"notes": ["Every transition is moved up by 0.63 eV, which makes the least direct gap 0.84 eV, as in HSE06. The band gap in HSE06 is 0.71 eV, and without a phonon or the flip of a spin nothing is absorbed between the two.", "The transition across r²SCAN's least direct gap, at a point near k = (0.13, 0.63, −0.25), is weak: its Kane energy 2|p|²/m is 0.09 eV, as a mean over polarisations. The first transition at that point whose mean Kane energy is 1 eV or more lies 1.25 eV higher.", "Some polarisation reaches 1 per μm at 0.84 eV, and at 0.95 eV all of them do, a spread of 0.11 eV. The first polarisation lies at 48° from b and the last at 22° from c, 75° apart.", "Up to 8 eV, the mean ε₂, smoothed by 0.1 eV, has peaks of 5.5 at 1.1 eV, 10 at 2.9 eV, 7.6 at 3.8 eV and 7.1 at 4.7 eV.", "Light of 589 nm lies above the direct gap, so the index there is the real part of a complex one, which we haven't tested and which can change fast with the wavelength. The mean index doesn't rise from 656 nm to 486, where it is 3.82 and 3.40, so it has no Abbe number.", "Sunlight (AM1.5G) offers 60.3 mA/cm² above the band gap of 0.71 eV, of which a film 500 nm thick on a mirror, with no reflection at its front, absorbs 46.5 by direct transitions. With only the radiative loss of a perfect absorber with that gap, a film's efficiency would be 18.2%. That is as uncertain as the absorption near the edge.", "The shift exceeds the gap that it corrects, so the strength of the absorption near the edge is uncertain. Where that absorption is strong, the index is uncertain too, even at long wavelengths. In a magnet one shift for all transitions is crude, and those within an ion's own shell, which colour many such crystals, are missing. Its magnetic order, with its orbitals, has less symmetry than the given structure, and so adds to any difference between polarisations. Domains, or warmth, would average that part out.", "The remaining notes are on the crystal's structure and ground state.", "A distortion to a lower symmetry strains the crystal by up to 1.1% and shifts atoms by up to 0.07 Å, which is averaged out in the structure that is given.", "Calculated moments can open a gap as narrow as this crystal's in one that is really a metal, as r²SCAN's do in TaSe₂, though a real gap may also be wider."]}, "run_times": {"this_property": ["HSE06 single point with band energies, 4 runs (12 atoms, 40 k-points, spin-polarised): from 59 s (bands at 13 k-points) to 2.3 min (bands at 15 k-points) on 16 vCPUs (Intel Xeon), summing to 5.9 min.", "PBEsol+U single point, 6 runs (12 atoms, 12 k-points, spin-polarised): 6 to 16 s each on 4 vCPUs (Intel Xeon), summing to 55 s.", "PBEsol+U search for the lowest filling of the orbitals (12 atoms, 12 k-points, spin-polarised, light settings): 43 s on 4 vCPUs (Intel Xeon).", "r²SCAN single point with independent-particle optics (12 atoms, 180 k-points, 151 bands, k·p interpolation between the k-points, spin-polarised): 87 s on 16 vCPUs (Intel Xeon).", "r²SCAN single point with independent-particle optics (12 atoms, 180 k-points, 1 k-point for the optics, 31 empty bands, spin-polarised): 2.1 min on 16 vCPUs (Intel Xeon).", "Together these used 2.6 vCPU-hours."]}}